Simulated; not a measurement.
{"formula": "MgCu2Zn4", "space_group": "I4/mmm", "property": "electric field gradients and quadrupole couplings", "method": {"name": "r²SCAN", "program": "dft", "known_error": "In our tests on 74 crystals, 83 quadrupole couplings of various elements lay typically 10% from the measured ones, and within 25% four times in five, though small ones can be far off."}, "notes": ["The gradients are for atoms at rest. Vzz is the tensor's principal value of largest size. A coupling is the size of eQVzz/h, for the isotope's tabulated quadrupole moment Q (Stone, IAEA, INDC(NDS)-0833, 2021)."], "caution": "Some of these results are doubtful; see the notes after them.", "structure": {"cell": {"a": 6.366, "c": 4.902}, "sites": [["Mg", "2a", 0, 0, 0], ["Cu", "4d", 0, 0.5, 0.25], ["Zn", "8h", 0.3044, 0.3044, 0]], "relaxed_in": "r²SCAN", "starting_structure": "a calculated one from the Alexandria database"}, "values": {"sites": {"Mg": {"Vzz_1e21_V_per_m2": -0.1, "asymmetry": 0.0, "isotope": "25Mg", "quadrupole_coupling_size_MHz": 0.501, "highest_NQR_line_MHz": 0.15}, "Cu": {"Vzz_1e21_V_per_m2": -3.67, "asymmetry": 0.0, "Vzz_axis": "along c (towards a neighbouring Cu)", "isotope": "63Cu", "quadrupole_coupling_size_MHz": 19.5, "highest_NQR_line_MHz": 9.75}, "Zn": {"Vzz_1e21_V_per_m2": -3.44, "asymmetry": 0.63, "isotope": "67Zn", "quadrupole_coupling_size_MHz": 10.2, "highest_NQR_line_MHz": 2.86}}}, "ground_state": {"method": "r²SCAN", "program": "dft", "energy_above_hull_meV_per_atom": 82, "magnetic_order": "none"}, "notes_on_the_results": {"notes": ["By Löwdin's projections, Cu's d orbitals hold 9.81 electrons, and dxy + dx²−y² − (dxz + dyz)/2 − dz² is 0.00, with z along the axis of Vzz. These counts move charge from anions to cations, so they compare only between sites with like neighbours, and to about 0.03 electron. A positive imbalance makes Vzz more positive, but uneven p orbitals, which aren't counted, often outweigh it.", "At Mg and Zn, a coarser mesh of k-points may change the gradient by up to a quarter, or by 0.04 × 10²¹ V/m² where it is small."]}, "run_times": {"this_property": ["r²SCAN single point with electric field gradients (7 atoms, 4,000 k-points): 13 s on 16 vCPUs (AMD EPYC).", "r²SCAN single point with electric field gradients (7 atoms, 13×13×13 k-mesh): 24 s on 4 vCPUs (AMD EPYC).", "r²SCAN single point (7 atoms, 864 k-points): 21 s on 4 vCPUs (AMD EPYC).", "Together these used 6.5 vCPU-minutes."]}}